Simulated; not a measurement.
{"formula": "Tl2CoCl2F2", "space_group": "C2/m", "property": "magnetic ground state among collinear orders", "method": {"name": "r²SCAN+U+rVV10 (U = 2.3 eV on Co)", "program": "dft", "known_error": "On oxides and halides with a U in our tests, it told rightly whether a magnet has a net moment or is an antiferromagnet in 158 of 184, missed measured ordered moments by 0.3 μB on average, and gave an order to 10 of 11 that really have none. Its competing phases and elements may have used any of our builds. Put on one zero, their energies agreed within 0.13 meV per atom in nine of ten, but about one magnetic run in fifty ended in another state."}, "notes": ["The moments are spins alone, and a site's is that within a sphere whose radius is about 0.4 of its atom's shortest bond.", "The values with spin–orbit coupling rest on a further run, with no atom moved and the spins started along c. All the others leave it out.", "In our tests on five chlorides and bromides, the gap in r²SCAN with a U was up to 1.5 eV too narrow. We have tested no fluoride, whose gap may be several eV too narrow."], "caution": "Some of these results are doubtful; see the notes after them.", "values": {"magnetic_order": "antiferromagnetic", "kind_of_order_is_decided_in_this_method": true, "net_moment_μB_per_formula_unit": 0.0, "site_moments_μB": {"Co": [2.55, -2.55], "Cl": [0.06, -0.06], "F": [0.04, -0.04]}, "with_spin_orbit": {"sizes_of_spin_moments_μB": {"Co": 2.55}}, "without_it_on_the_same_k_points": {"sizes_of_spin_moments_μB": {"Co": 2.56}}, "list_of_orders": [{"order": "the ground state's order (spins opposed in none of the Co–Co pairs at 3.70 Å, none at 6.41 Å and all at 7.18 Å)", "energy_meV_per_magnetic_atom": -0.7}, {"order": "spins opposed in none of the Co–Co pairs at 3.70 Å, all at 6.41 Å and all at 7.18 Å", "energy_meV_per_magnetic_atom": -0.6}, {"order": "spins opposed in none of the Co–Co pairs at 3.70 Å, all at 6.41 Å and none at 7.18 Å", "energy_meV_per_magnetic_atom": -0.4}, {"order": "parallel spins", "energy_meV_per_magnetic_atom": 0}, {"order": "spins opposed in all of the Co–Co pairs at 3.70 Å, half at 6.41 Å and half at 7.18 Å", "energy_meV_per_magnetic_atom": 1.2}]}, "structure": {"cell": {"a": 12.282, "b": 3.704, "c": 7.574, "beta": 120.29}, "sites": [["Tl", "4i", 0.1734, 0, 0.7101], ["Co", "2a", 0, 0, 0], ["Cl", "4i", 0.4498, 0, 0.7482], ["F", "4i", 0.1755, 0, 0.0575]], "relaxed_in": "r²SCAN+U+rVV10 (U = 2.3 eV on Co)", "starting_structure": "a calculated one from the Alexandria database"}, "ground_state": {"method": "r²SCAN+U+rVV10", "program": "dft", "energy_above_hull_meV_per_atom": 43}, "notes_on_the_results": {"notes": ["By their coarse meshes of k-points, the list's energies can be several meV off.", "Spins are parallel out to 6.41 Å, and opposed in all of the Co–Co pairs at 7.18 Å and in none at 7.41 Å. The spins form alternating (001) layers, 6.5 Å apart.", "This is the lowest state found from eight collinear starts. The list's distances and energies, per Co, are from rougher runs with fewer k-points, on the structure relaxed from parallel spins. With the full k-points, and relaxed only where that promised a gain, this state lies 0.7 meV per Co below parallel spins. Relaxing this order promised next to no gain, so its structure is the one to which the parallel start relaxed. The list leaves out further states, from 0.0 up.", "The electrons with a U may settle in several states, and this is the lowest that a search found in this cell."]}}